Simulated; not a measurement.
{"formula": "AgNiSe2", "space_group": "P6_3/mmc", "property": "relaxed structure and formation energy", "method": {"name": "r²SCAN", "program": "dft", "known_error": "On magnetic metals in our tests, it missed measured formation enthalpies by 0.08 eV per atom and volumes by 2% on average. Its competing phases and elements may have used any of our builds. Put on one zero, their energies agreed within 0.13 meV per atom in nine of ten, but about one magnetic run in fifty ended in another state."}, "notes": ["A learned potential took the relaxation's first steps, and DFT finished it. No distortion of lower symmetry was looked for, except any that an order of spins or orbitals brings, so the crystal may be unstable against one.", "The hull is built from a list of measured and predicted phases of these elements, in the same method. Most of those were relaxed by a learned potential and then loosely by DFT, which in a few left the potential's cell as it was.", "In our tests the cohesive energies of 22 transition metals missed by 0.4 eV per atom on average, and a compound carries its elements' errors in proportion.", "The states at the Fermi level are averaged over about 0.1 eV.", "The formation energy is relative to fcc Ag, ferromagnetic fcc Ni and trigonal Se.", "Without a U, r²SCAN can turn an insulating sulfide or selenide with moments into a metal, as r²SCAN did GaV₄S₈ in our tests, though most such metals had no gap in HSE06 either.", "r²SCAN can give a metal moments that are too large, or that the real one lacks, and can choose the wrong order."], "caution": "Some of these results are doubtful; see the notes after them.", "structure": {"cell": {"a": 3.561, "c": 15.085}, "sites": [["Ag", "2c", "1/3", "2/3", 0.25], ["Ni", "2a", 0, 0, 0], ["Se", "4f", "1/3", "2/3", 0.085]], "relaxed_in": "r²SCAN", "before_relaxation": {"source": "a calculated one from the Alexandria database", "space_group": "P6_3/mmc", "cell": {"a": 3.58, "c": 15.149}, "sites": [["Ag", "2c", "1/3", "2/3", 0.25], ["Ni", "2a", 0, 0, 0], ["Se", "4f", "1/3", "2/3", 0.0826]]}}, "values": {"formation_energy_eV_per_atom": -0.212, "energy_above_hull_meV_per_atom": 59, "cohesive_energy_eV_per_atom": 3.36, "band_gap_eV": 0.0, "states_at_fermi_level_per_eV_per_atom": 0.44, "unenhanced_sommerfeld_coefficient_mJ_per_K2_per_mol_of_atoms": 1.05, "density_g_per_cm3": 6.5, "volume_Å3_per_atom": 20.71, "magnetic_order": "antiferromagnetic", "kind_of_order_is_decided_in_this_method": true, "net_moment_μB_per_formula_unit": 0.0, "dimensions_of_bonding": 3, "is_polar": false, "nearest_neighbours_Å": {"Ni–Se": 2.42, "Ag–Se": 2.49}, "neighbours": {"Ag": "2 Se at 2.49 Å (180° apart)", "Ni": "6 Se at 2.42 Å [NiSe₆ octahedron, angles 85 to 95°]", "Se": "3 Ni at 2.42 Å and 1 Ag at 2.49 Å"}, "shortest_distances_of_other_pairs_Å": {"Ag–Ag": 3.56, "Ni–Ni": 3.56}, "lowest_mixture_of_other_formulas": [{"formula": "Ni3Se4", "space_group": "Fd-3m", "share_of_atoms": 0.438, "formation_energy_eV_per_atom": -0.368, "structure_is_from": "the Materials Project"}, {"formula": "Ag2Se", "space_group": "P2_12_12_1", "share_of_atoms": 0.375, "formation_energy_eV_per_atom": -0.132, "structure_is_from": "the Materials Project"}, {"formula": "NiSe2", "space_group": "Pa-3", "share_of_atoms": 0.188, "formation_energy_eV_per_atom": -0.325, "structure_is_from": "the Materials Project"}], "energy_above_that_mixture_meV_per_atom": 59}, "notes_on_the_results": {"notes": ["Through its 6 Se, Ni shares edges with 6 Ni. That count leaves out Ag.", "Another structure of this formula, one from the Materials Project in space group R3m, lies 6 meV per atom above the crystal.", "The Ni ions lie on a symmetry axis and, by a rough count from the net moment, may have their d level partly filled, and no run started from a Jahn–Teller distortion that alternates from ion to ion. So r²SCAN could have missed a gap that needs such a distortion, or an order of the orbitals or charges."]}, "run_times": {"relaxation_and_ground_state": ["The learned potential PET-OMat, first guess at the structure, which DFT may not use (8 atoms): 8 s on 4 vCPUs (Intel Xeon).", "r²SCAN single point, 8 runs (8 atoms): from 11 s (363 k-points, light settings) to 66 s (784 k-points, spin-polarised) on 4 vCPUs (Intel Xeon), summing to 3.7 min.", "r²SCAN single point, 7 runs (spin-polarised): from 18 s (8 atoms, 784 k-points) to 69 s (32 atoms, 108 k-points, light settings) on 16 vCPUs (Intel Xeon), summing to 5.2 min.", "r²SCAN relaxation, 2 runs (8 atoms, spin-polarised): 16 s (363 k-points, 6 steps) and 30 s (784 k-points, 4 steps) on 16 vCPUs (Intel Xeon).", "r²SCAN single point with band energies (8 atoms, 784 k-points, bands at 183 k-points, spin-polarised): 25 s on 16 vCPUs (Intel Xeon).", "Together these used 2.0 vCPU-hours."]}}